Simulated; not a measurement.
{"formula": "NbWIr6", "space_group": "P-6m2", "property": "optical response and colour of a metal", "method": {"name": "r²SCAN", "program": "dft", "known_error": "In our tests on 21 metals, its reflectance near 633 nm missed the measured one by 4 percentage points in the median, but by 19 to 28 in copper, TiN and AuAl₂, and in an earlier test by 38 in VN."}, "notes": ["The spectrum is that of independent particles, without local fields or spin–orbit coupling. The free electrons' damping isn't calculated, but taken as 0.1 eV. The transitions between bands are smeared by 0.1 eV, and their lifetimes, which would smooth peaks and dips, are left out.", "A reflectance is a flat surface's at normal incidence, and the colour is that of its mirror reflection in daylight. They and ε are means over polarisations. The film is free-standing and has that mean ε, and the sunlight is AM1.5G. The sphere is far smaller than the wavelength, and a value for a range is a mean over photon energy.", "The lowest plasmon is taken as the first energy at which ε₁ rises through zero with an ε₂ under 2, or under 5 if that zero is sharp. The strongest peak of energy loss can lie far higher. Over 8 eV ε₁ often grazes zero, so the plasmon can be many eV wide, and another zero could have counted. Its energy hasn't been tested against measurement."], "structure": {"cell": {"a": 5.53, "c": 4.418}, "sites": [["Nb", "1a", 0, 0, 0], ["W", "1d", "1/3", "2/3", 0.5], ["Ir", "3j", 0.5, 0.5, 0], ["Ir", "3k", 0.8303, 0.1697, 0.5]], "relaxed_in": "r²SCAN", "starting_structure": "a calculated one from the Open Quantum Materials Database"}, "values": {"unscreened_plasma_energy_of_free_electrons_eV": 4.81, "least_unscreened_plasma_energy_over_polarisations_eV": 4.45, "polarisation_of_plasmon_and_onset": "along c", "lowest_plasmon_eV": 13.62, "interband_onset_eV": null, "reflectance_percent": {"450 nm": 60, "550 nm": 57, "633 nm": 56, "650 nm": 57}, "permittivity_at_633_nm": {"ε1": 19, "ε2": 31}, "interband_ε2": {"0.5 eV": 37, "0.75 eV": 27, "1 eV": 31, "1.25 eV": 25, "1.5 eV": 27, "2 eV": 31, "3 eV": 36, "5 eV": 15}, "colour_CIELAB": {"L*": 81, "a*": 0, "b*": -3, "C*": 3}, "sunlight_absorbed_by_an_opaque_piece_percent": 41, "daylight_through_a_10_nm_film_percent": 11, "width_of_hyperbolic_range_eV": 0.0, "absorption_of_a_small_sphere_in_water_um2_per_um3": {"400 to 700 nm": 5.9, "700 to 1350 nm": 3.3}, "mean_interband_ε2_from_800_to_2500_nm": 29}, "ground_state": {"method": "r²SCAN", "program": "dft", "energy_above_hull_meV_per_atom": 0, "magnetic_order": "none"}, "notes_on_the_results": {"notes": ["The free electrons' plasma energy is 4.81 eV (4.5 across c and 5.4 along c). The plasmon is given for light polarised along c, where the crystal conducts best. That polarisation's ε₁ first rises through zero at 0.98 eV, but with an ε₂ of 20 that is too damped to count as a plasmon. The lowest zero that is sharp, or has little loss, is the plasmon at 13.62 eV.", "Up to 8 eV, the mean ε₂ of the transitions between bands has a local peak of 39 at 2.6 eV. For light polarised along c, the ε₂ of the transitions between bands is already over 1 at 0.3 eV, the lowest energy that is looked at, so no onset is given. A clear window, in which it stays under 1 just above the plasmon, is looked for only where the plasmon lies under 5 eV.", "At 633 nm, depending on the polarisation, it reflects 55% across c and 58% along c, a contrast of 3 points.", "The absorption of a small sphere of it in water has no strong, clear peak between 0.5 and 5 eV, but rises to 29 μm² per μm³ by 5 eV. The sphere's plasmon needs ε₁ near −3.5 and a small ε₂.", "From 2.70 eV to 3.52 eV, ε₁ is negative for one polarisation and positive for another, and that is the widest of several such stretches. But to count as hyperbolic it has to be larger in size than ε₂ in both, and no such range is 0.05 eV wide. Within that stretch it comes nearest at 3.21 eV, where ε is 5.8 + 36i across c and −5.7 + 35i along c."]}, "run_times": {"this_property": ["r²SCAN single point with independent-particle optics (8 atoms, 640 k-points, 143 bands, k·p interpolation between the k-points): 2.0 min on 4 vCPUs (AMD EPYC)."]}}